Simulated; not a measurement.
{"formula": "SrBi6O4(PO4)4", "space_group": "P-1", "property": "refractive index and optical absorption", "method": {"name": "r²SCAN with spin–orbit coupling, by independent particles, with the shift that would give HSE06's gap without the coupling, and without excitons, local fields or phonons", "program": "dft", "known_error": "In our tests it missed 15 measured gaps of compounds of Tl, Pb or Bi by 0.4 eV on average, mostly too low, and eight refractive indices were 4% too high."}, "notes": ["Each transition is smeared by 0.1 eV, which limits how well an onset is placed.", "The remaining notes are on the crystal's structure and ground state.", "With spin–orbit coupling a gap in r²SCAN is usually too narrow, so it needn't be nearer the real one than the gap without."], "structure": {"cell": {"a": 6.979, "b": 7.625, "c": 9.215, "alpha": 107.25, "beta": 93.22, "gamma": 112.18}, "sites": [["Sr", "1a", 0, 0, 0], ["Bi", "2i", 0.1941, 0.6954, 0.6731], ["Bi", "2i", 0.3322, 0.1262, 0.5102], ["Bi", "2i", 0.4352, 0.7892, 0.0837], ["P", "2i", 0.0475, 0.2684, 0.7581], ["P", "2i", 0.3456, 0.3982, 0.2576], ["O", "2i", 0.0477, 0.7891, 0.4142], ["O", "2i", 0.1228, 0.8269, 0.1556], ["O", "2i", 0.1288, 0.261, 0.2782], ["O", "2i", 0.1493, 0.5005, 0.8333], ["O", "2i", 0.2123, 0.1779, 0.76], ["O", "2i", 0.3226, 0.9057, 0.9011], ["O", "2i", 0.353, 0.3261, 0.0844], ["O", "2i", 0.3737, 0.6196, 0.314], ["O", "2i", 0.4449, 0.9702, 0.6343], ["O", "2i", 0.4805, 0.6218, 0.6457]], "relaxed_in": "r²SCAN", "starting_structure": "a measured one from the Crystallography Open Database"}, "values": {"refractive_index_at_long_wavelengths": 2.05, "electronic_permittivity": 4.21, "refractive_index_at_589_nm": 2.11, "refractive_index_at_589_nm_by_polarisation": {"at 28° from b": 2.07, "at 59° from c": 2.12, "at 38° from c": 2.13}, "birefringence_at_long_wavelengths": 0.056, "birefringence_at_589_nm": 0.064, "abbe_number": 25, "onset_of_direct_absorption_at_1_per_μm_eV": 4.47, "onset_above_band_gap_eV": 0.09, "onset_of_direct_absorption_at_10_per_μm_eV": 4.6, "direct_absorption_at_589_nm_per_μm": 0, "efficiency_of_an_ideal_solar_cell_0.5_μm_thick_by_direct_absorption_percent": 0.0}, "ground_state": {"method": "r²SCAN", "program": "dft", "energy_above_hull_meV_per_atom": 0, "magnetic_order": "none"}, "notes_on_the_results": {"notes": ["Every transition is moved up by 0.80 eV, which without the coupling would make the least direct gap 5.01 eV, as in HSE06. The coupling narrows r²SCAN's least direct gap by 0.54 eV, to 3.67 eV, which the shift makes 4.47 eV. It narrows r²SCAN's band gap by 0.55 eV, and the same change turns the 4.93 eV in HSE06 into 4.39 eV.", "Up to 11 eV, the mean ε₂, smoothed, has peaks of 4.5 at 5.9 eV, 4.6 at 7.3 eV and 4.7 at 8.4 eV.", "Without the coupling, by the same functional and shift, absorption would reach 1 per μm at 5.01 eV, which is 0.08 eV above its band gap of 4.93 eV; the index at 589 nm would be 2.06; the Abbe number would be 31.9; a film's efficiency would be 0.0%.", "The remaining notes are on the crystal's structure and ground state.", "Without spin–orbit coupling, a wide gap in r²SCAN of an oxide of Bi is typically within about 10% of the measured edge of absorption."]}, "run_times": {"this_property": ["r²SCAN single point (31 atoms, 24 k-points): 7 s on 16 vCPUs (AMD EPYC).", "HSE06 single point with band energies (31 atoms, 18 k-points, bands at 4 k-points): 44 s on 16 vCPUs (AMD EPYC).", "r²SCAN+SOC single point with band energies (31 atoms, 24 k-points, with a search for the band edges over many further k-points): 33 s on 16 vCPUs (AMD EPYC).", "r²SCAN+SOC single point with independent-particle optics (31 atoms, 36 k-points, 288-point k-mesh for the optics, 194 empty bands): 46 min on 32 vCPUs (AMD EPYC).", "r²SCAN single point with independent-particle optics, 2 runs (31 atoms, 97 empty bands): 2.8 min (36 k-points, 288-point k-mesh for the optics) and 7.0 min (48 k-points) on 16 vCPUs (AMD EPYC).", "Together these used 27 vCPU-hours."]}}